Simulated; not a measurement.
{"formula": "Rb2Zn(SO4)2·6H2O", "space_group": "P2_1/c", "property": "Bader charges", "method": {"name": "r²SCAN, with Bader's analysis of the density", "program": "our DFT code", "known_error": "In our tests on over 100 crystals, our DFT code's and VASP's mean charges of an element differed by 0.01 e in the median, and by about 0.3 e at most, in perchlorates, where our DFT code's match a calculation with all the electrons."}, "notes": ["Sites are numbered by element in the order of the structure's list, and are given only where an element's atoms differ by 0.05 e or more.", "A Bader charge is not an oxidation state: in a salt it's usually smaller, and in an alloy it also counts how the atoms share the space.", "Our own script averages the atoms' charges, and gives any maximum of the density on a bond between two like atoms of a non-metal or metalloid to those atoms.", "The remaining notes are on the crystal's structure and ground state.", "The gap in r²SCAN is typically 20 to 30% too narrow, by our tests."], "structure": {"cell": {"a": 6.25, "b": 12.374, "c": 9.124, "beta": 105.74}, "sites": [["Rb", "4e", 0.3481, 0.151, 0.6313], ["Zn", "2a", 0, 0, 0], ["H", "4e", 0.0101, 0.6871, 0.6492], ["H", "4e", 0.0741, 0.5977, 0.7752], ["H", "4e", 0.0887, 0.1269, 0.245], ["H", "4e", 0.3187, 0.0939, 0.2143], ["H", "4e", 0.3211, 0.6428, 0.5266], ["H", "4e", 0.338, 0.559, 0.4028], ["S", "4e", 0.2705, 0.6377, 0.0968], ["O", "4e", 0.0236, 0.1126, 0.8273], ["O", "4e", 0.0571, 0.6752, 0.1221], ["O", "4e", 0.1637, 0.1144, 0.1652], ["O", "4e", 0.2286, 0.5719, 0.9568], ["O", "4e", 0.2987, 0.5658, 0.4994], ["O", "4e", 0.3932, 0.5703, 0.2278], ["O", "4e", 0.4105, 0.7325, 0.0855]], "relaxed_in": "r²SCAN", "starting_structure": "a measured one from the Crystallography Open Database"}, "values": {"mean_charges_e": {"Rb": 0.91, "Zn": 1.45, "H": 0.64, "S": 4.06, "O": -1.36}, "charges_of_unlike_sites_e": {"O1": -1.27, "O2": -1.44, "O3": -1.26, "O4": -1.44, "O5": -1.26, "O6": -1.43, "O7": -1.44}, "mean_basin_volumes_Å3": {"Rb": 27.0, "Zn": 8.9, "H": 1.7, "S": 3.6, "O": 17.6}}, "ground_state": {"method": "r²SCAN", "program": "our DFT code", "energy_above_hull_meV_per_atom": 0, "magnetic_order": "none"}, "run_times": {"this_property": ["Our DFT code, r²SCAN single point with Bader charges (62 atoms, 63 k-points): 36 s on 16 vCPUs (AMD EPYC)."]}}